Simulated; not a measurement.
{"formula": "MnAu7", "space_group": "I4/mmm", "property": "Bader charges", "method": {"name": "r²SCAN, with Bader's analysis of the density", "program": "our DFT code", "known_error": "In our tests on over 100 crystals, our DFT code's and VASP's mean charges of an element differed by 0.01 e in the median, and by about 0.3 e at most, in perchlorates, where our DFT code's match a calculation with all the electrons."}, "notes": ["Sites are numbered by element in the order of the structure's list, and are given only where an element's atoms differ by 0.05 e or more.", "A Bader charge is not an oxidation state: in a salt it's usually smaller, and in an alloy it also counts how the atoms share the space.", "Our own script averages the atoms' charges, and gives any maximum of the density on a bond between two like atoms of a non-metal or metalloid to those atoms.", "Electrons between the atoms, as in an electride, count as an atom's unless the density has a maximum there.", "The values leave out spin–orbit coupling.", "The remaining notes are on the crystal's structure and ground state.", "r²SCAN can give a metal moments that are too large, or that the real one lacks, and can choose the wrong order."], "caution": "The crystal's structure or ground state is in some doubt; see the notes after the results.", "values": {"mean_charges_e": {"Mn": 1.11, "Au": -0.16}, "charges_of_unlike_sites_e": {"Au1": -0.29, "Au2": -0.04, "Au3": -0.19}, "mean_basin_volumes_Å3": {"Mn": 11.0, "Au": 18.2}}, "structure": {"cell": {"a": 4.104, "c": 16.403}, "sites": [["Mn", "2a", 0, 0, 0], ["Au", "2b", 0, 0, 0.5], ["Au", "4e", 0, 0, 0.2519], ["Au", "8g", 0, 0.5, 0.1215]], "relaxed_in": "r²SCAN", "starting_structure": "a calculated one from the Alexandria database"}, "ground_state": {"method": "r²SCAN", "program": "our DFT code", "energy_above_hull_meV_per_atom": 7, "magnetic_order": "ferromagnetic", "kind_of_order_is_decided_in_this_method": false}, "notes_on_the_results": {"notes": ["The remaining notes are on the crystal's structure and ground state.", "The magnetic order is undecided, since the lowest states are too close to rank with confidence."]}, "run_times": {"this_property": ["Our DFT code, r²SCAN single point with Bader charges (8 atoms, 800 k-points, spin-polarised): 94 s on 4 vCPUs (AMD EPYC)."]}}